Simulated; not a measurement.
{"formula": "YbBr3", "space_group": "C2/m", "property": "magnetic ground state among collinear orders", "method": {"name": "r²SCAN+rVV10", "program": "dft", "known_error": "On compounds of Ce, Yb and the actinides in our tests, it told rightly whether a magnet has a net moment or is an antiferromagnet in 29 of 41, and gave moments to 30 of 43 that have no magnetic order. Its competing phases and elements may have used any of our builds. Put on one zero, their energies agreed within 0.13 meV per atom in nine of ten, but about one magnetic run in fifty ended in another state."}, "notes": ["The moments are spins alone, and a site's is that within a sphere whose radius is about 0.4 of its atom's shortest bond.", "The values with spin–orbit coupling rest on a further run, with no atom moved and the spins started along c. All the others leave it out.", "r²SCAN binds trivalent Yb too weakly, by about 0.6 eV for each Yb atom beyond its usual error, and divalent YbCl₂ by 0.4, in our tests against measurement. It also puts Yb's filled 4f levels too high, which narrows the gap of a compound of divalent Yb or closes it.", "The ground state's two gaps alone don't show whether spin–orbit coupling has inverted the bands.", "Beside the open 4f shell of trivalent Ce, Eu or Yb, the gap in r²SCAN+rVV10 usually opens at the 4f levels, and was 4 to 8 times too narrow in our tests on five oxides.", "With spin–orbit coupling a gap in r²SCAN+rVV10 is usually too narrow, unless the bands are inverted, so it needn't be nearer the real one than the gap without."], "caution": "Some of these results are doubtful; see the notes after them.", "values": {"magnetic_order": "antiferromagnetic", "kind_of_order_is_decided_in_this_method": false, "net_moment_μB_per_formula_unit": 0.0, "site_moments_μB": {"Yb": [0.79, -0.79]}, "with_spin_orbit": {"sizes_of_spin_moments_μB": {"Yb": 0.73}}, "without_it_on_the_same_k_points": {"sizes_of_spin_moments_μB": {"Yb": 0.79}}, "list_of_orders": [{"order": "the ground state's order (spins opposed in all of the Yb–Yb pairs at 4.03 Å, all at 4.05 Å and half at 6.62 Å)", "energy_meV_per_magnetic_atom": -10.2}, {"order": "spins opposed in none of the Yb–Yb pairs at 4.03 Å, all at 4.05 Å and half at 6.62 Å", "energy_meV_per_magnetic_atom": -7.7}, {"order": "spins opposed in all of the Yb–Yb pairs at 4.03 Å, half at 4.05 Å and 1/4 at 6.62 Å", "energy_meV_per_magnetic_atom": -7.5}, {"order": "spins opposed in all of the Yb–Yb pairs at 4.03 Å, half at 4.05 Å and 3/4 at 6.62 Å", "energy_meV_per_magnetic_atom": -7.0}, {"order": "parallel spins", "energy_meV_per_magnetic_atom": 0}]}, "structure": {"cell": {"a": 7.006, "b": 12.118, "c": 6.613, "beta": 110.62}, "sites": [["Yb", "4g", 0, 0.1662, 0], ["Br", "4i", 0.2364, 0, 0.2511], ["Br", "8j", 0.247, 0.1715, 0.7543]], "relaxed_in": "r²SCAN+rVV10", "starting_structure": "a guess, made by putting other elements into another crystal's structure, and relaxing or resizing it with learned potentials"}, "ground_state": {"method": "r²SCAN+rVV10", "program": "dft", "energy_above_hull_meV_per_atom": 0}, "notes_on_the_results": {"notes": ["By their coarse meshes of k-points, the list's energies can be several meV off.", "The magnetic order is undecided, since the states that were compared may fill their orbitals differently. The values are for the one that ends lowest. Spins are opposed in all of the Yb–Yb pairs at 4.03 Å and in all at 4.05 Å. The spins form alternating (010) layers, 2.0 to 4.0 Å apart.", "This is the lowest state found from 13 collinear starts. The list's distances and energies, per Yb, are from rougher runs with fewer k-points, on the structure relaxed from parallel spins. With the two compared states relaxed and with the full k-points, this state lies 10.2 meV per Yb below parallel spins. The list leaves out further states, from −4.6 up.", "In our runs on such 4f spins, the parallel order and the best opposed one mostly lie within a few meV, so a difference this large probably comes from another filling of the 4f orbitals. So the order is in doubt."]}}